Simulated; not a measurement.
{"subject": "Diffusion of one Nb adatom on Ni(100)", "series": ["Adatoms on Ni(100), in which the adatom changes", "Nb adatoms on metals' fcc (100) faces, in which the substrate's metal changes"], "substrate": "The cell has Ni₈₀ and one adatom, in 10.05 × 10.05 Å at 90°, and is 23.0 Å high. It was cut from the fcc crystal (a = 3.554 Å in RPBE), with close-packed rows along x, and its lowest 32 atoms are held. In RPBE the slab's moments of over 0.3 μB are all parallel. The clean slab was relaxed in each semilocal method, also from one random shake, which found nothing lower by over 0.02 eV. No other reconstruction was tried, whatever the real face does.", "method": {"RPBE": "Plane-wave PAW in the DFT code, with a cutoff of 420 eV (the middle of a smooth one), 3 × 3 k-points centred on Γ, Gaussian smearing of 0.15 eV extrapolated to zero, and a dipole correction. Spin is collinear, with a free moment. Each site and saddle is converged to 0.03 eV/Å on DFT's own forces, and each saddle's DFT curvature along its path is negative or nearly zero, unless a doubt says otherwise. Forces had an SCF tolerance of 1e-6 eV an atom, which is looser than the default. Each energy had the default, and the program's search for lower electronic states. In a magnetic slab that search keeps the order of the slab's moments.", "r²SCAN+rVV10": "Converged in the same way at its own lattice constant (-2.5%), with a cutoff of 510 eV. Its points began at RPBE's, and it had no search of its own for other sites or paths.", "search": "The learned potential PET-OMat-S v1.0.0, corrected to this case's 19 RPBE points, proposed the structures. From 5 unlike places it found 1 site and traced 1 path between sites, and 2 exchanges with one surface atom, of which DFT followed the lowest if it came within about 0.6 eV of the hops. Every energy here is DFT's, but which sites a saddle joins, and the stability of each point in other directions, rest on that corrected potential.", "left_out": "The energies have no zero-point or thermal part, and no spin–orbit coupling. The cell is neutral, and the surface has no defects but those named."}, "known_errors": ["Against 87 measured barriers on flat faces, mostly of metals, r²SCAN+rVV10's median error is 26% (0.08 eV), more often too high than too low, which misses our mark of 20%. Between cases that share an adatom or a substrate and differ by over 0.1 eV, it has the right order in 169 of 186 pairs, with a mean error of 47% of the mean difference. The measurements have errors too, and those of different laboratories sometimes differ severalfold. On the 67 that all three have, the median errors are 25% in r²SCAN+rVV10, 26% in PBEsol and 19% in RPBE.", "Against 26 measured adsorption energies of metal atoms, nearly all on metals, r²SCAN+rVV10's median error is 26% (0.53 eV; always guessing the measured median gives 15%), and it binds too strongly in 21. That misses our mark of 10%.", "A harder search from other starts, begun on another potential, was made for 24 random cases of this sort. It changed none of 31 barriers by over 0.03 eV, and 2 more had a value in only one of the searches. Rearranged structures are only met by chance, and it met one over 0.1 eV below the usual search's lowest in 1 of those cases. In one its lowest site was 1.6 eV (20%) higher.", "In 15 random cases on flat metals, two more layers with a finer k-mesh and more vacuum changed barriers by a mean of 0.01 eV (2% of their mean size) and at most 0.03 eV, and adsorption energies by a mean of 0.04 eV (1% or less of their mean size) and at most 0.14 eV. In 1 case the larger cell gave no barrier. In one more the two cells' lowest sites were unlike structures, 2.8 eV apart.", "In 11 random cases on flat metals, a wider cell changed barriers by a mean of 0.01 eV (3% of their mean size) and at most 0.07 eV, and adsorption energies by a mean of 0.04 eV (1% of their mean size) and at most 0.11 eV. In one more the two cells' lowest sites were unlike structures, 1.1 eV apart."], "meanings": "An adsorption energy is from the clean slab and the free atom, and is negative where the atom binds. A barrier for hopping is the highest saddle on the lowest route that was found from the adatom's lowest site to a copy of it, less that site's energy. A structure counts as rearranged, and not as a site, if an atom of the slab has left its place, or if the adatom lies over 2 Å below where it would touch the slab from above (by covalent radii). In an exchange the adatom takes a surface atom's place, and that atom becomes the adatom. Its barrier also counts from the lowest site.", "energies_eV": {"barrier for hopping, in the easiest direction": {"RPBE": 0.924, "r²SCAN+rVV10": 0.878}, "barrier for exchange with a surface atom": {"RPBE": 0.851, "r²SCAN+rVV10": 1.1}, "adsorption energy": {"RPBE": -5.634, "r²SCAN+rVV10": -5.972}}, "rates_per_second": {"about": "At 25, 100, 250 and 400 °C, for crossing one copy of that saddle from the site that its barrier counts from, by transition-state theory with no tunnelling or recrossing. Every method takes RPBE's prefactors, which treat the adatom alone, on a held slab, as a quantum harmonic oscillator. The prefactors haven't been checked against measurements, and an error of 0.1 eV in a barrier changes a rate 49-fold at 25 °C and 5.6-fold at 400 °C.", "hopping, in the easiest direction": {"prefactor": "3.0e12, 3.0e12, 2.9e12, 2.9e12 (from vibrations of 3.9, 3.9 and 5.9 THz at the site, and 4.9 and 6.3 THz across the saddle)", "RPBE": "7.1e-4, 9.8e-1, 3.7e3, 3.6e5", "r²SCAN+rVV10": "4.3e-3, 4.1e0, 1.0e4, 7.9e5"}, "exchange with a surface atom": {"prefactor": "3.0e12, 3.0e12, 2.9e12, 2.9e12 (assumed to be that for hopping in the easiest direction, so these rates may be tenfold off or more)", "RPBE": "1.2e-2, 9.5e0, 1.9e4, 1.3e6", "r²SCAN+rVV10": "7.5e-7, 4.1e-3, 7.5e1, 1.7e4"}}, "routes_in_RPBE": {"barrier for hopping, in the easiest direction": "Routes of this height span the whole plane. On the corrected potential one of them has 1 move, of 2.5 Å, and advances by (0.0, -2.5) Å.", "barrier for exchange with a surface atom": "On the corrected potential the Ni atom that is pushed out ends 3.7 Å from where the adatom was."}, "sites_and_saddles_in_RPBE": {"lowest site": {"place": "a fourfold hollow", "nearest_neighbours_A": "4 Ni at 2.33", "height_over_the_clean_slab's_outermost_atom_A": 1.51, "most_displaced_atom_of_the_slab": "Ni, by 0.09 Å", "adatom's_Bader_charge_e": 0.83, "adatom's_Hirshfeld_moment_muB_along_the_top_layer's": -0.33, "change_in_the_work_function_eV": -0.81, "atoms_around_the_adatom_A": "Nb 0.00 0.00 0.00; Ni -1.29 1.29 -1.44; Ni 1.29 1.29 -1.44; Ni -1.29 -1.29 -1.44; Ni 1.29 -1.29 -1.44; Ni 0.00 0.00 -3.21; Ni 0.00 2.52 -3.24; Ni -2.52 0.00 -3.24; Ni 2.52 0.00 -3.24; Ni 0.00 -2.52 -3.24"}, "saddle of the hop": {"energy_over_the_lowest_site_eV": 0.924, "place": "a bridge", "nearest_neighbours_A": "2 Ni at 2.17", "height_over_the_clean_slab's_outermost_atom_A": 1.49, "most_displaced_atom_of_the_slab": "Ni, by 0.24 Å", "adatom's_Bader_charge_e": 0.84, "adatom's_Hirshfeld_moment_muB_along_the_top_layer's": -0.51, "change_in_the_work_function_eV": -0.76, "adatom's_rough_share_of_the_motion_along_the_path": 0.92, "atoms_around_the_adatom_A": "Nb 0.00 0.00 0.00; Ni 1.47 0.00 -1.60; Ni -1.47 0.00 -1.60; Ni -1.24 2.44 -1.41; Ni -1.24 -2.44 -1.41; Ni 1.24 2.44 -1.41; Ni 1.24 -2.44 -1.41; Ni 0.00 1.26 -3.21; Ni 0.00 -1.26 -3.21; Ni -3.82 0.00 -1.53; Ni 3.82 0.00 -1.53"}, "saddle of the exchange": {"energy_over_the_lowest_site_eV": 0.851, "nearest_neighbours_A": "1 Ni at 2.24, 2 Ni at 2.28, 1 Ni at 2.53, 1 Ni at 2.67", "height_over_the_clean_slab's_outermost_atom_A": 0.98, "most_displaced_atom_of_the_slab": "Ni, by 1.29 Å, with its neighbours 1 Nb at 2.24, 2 Ni at 2.25 Å", "adatom's_Bader_charge_e": 0.93, "adatom's_Hirshfeld_moment_muB_along_the_top_layer's": -0.33, "change_in_the_work_function_eV": -0.35, "adatom's_rough_share_of_the_motion_along_the_path": 0.3, "atoms_around_the_adatom_A": "Nb 0.00 0.00 0.00; Ni -1.58 -1.58 -0.23; Ni 1.84 -0.93 -0.96; Ni -0.93 1.84 -0.96; Ni 1.66 1.66 -0.92; Ni 0.39 0.39 -2.61; Ni 0.40 -2.08 -2.62; Ni -2.08 0.40 -2.62; Ni -0.75 -3.53 -0.97; Ni -3.54 -0.75 -0.97; Ni 1.71 -3.38 -0.99; Ni -3.38 1.71 -0.99; Ni -2.08 -2.08 -2.64; Ni 2.93 0.43 -2.72; Ni 0.43 2.93 -2.72"}, "end of the exchange": {"nearest_neighbours_A": "1 Ni at 2.44, 2 Ni at 2.52, 2 Ni at 2.58, 2 Ni at 2.60, 2 Ni at 2.62", "height_over_the_clean_slab's_outermost_atom_A": 0.2, "most_displaced_atom_of_the_slab": "Ni, by 2.54 Å, with its neighbours 1 Ni at 2.39, 2 Ni at 2.44, 1 Nb at 2.44 Å", "place": "in the place of the atom that it pushed out", "adatom's_Bader_charge_e": 1.11, "adatom's_Hirshfeld_moment_muB_along_the_top_layer's": -0.32, "change_in_the_work_function_eV": -0.27, "atoms_around_the_adatom_A": "Nb 0.00 0.00 0.00; Ni -1.36 -1.36 1.50; Ni -0.02 2.51 -0.20; Ni 2.51 -0.02 -0.20; Ni -0.03 -2.58 -0.14; Ni -2.58 -0.03 -0.15; Ni 1.22 -1.27 -1.91; Ni -1.27 1.22 -1.91; Ni 1.25 1.24 -1.94; Ni -1.28 -1.28 -1.90; Ni 2.47 2.47 -0.19; Ni 2.47 -2.51 -0.19; Ni -2.51 2.47 -0.19; Ni -2.56 -2.56 -0.19; Ni -0.02 -0.02 -3.70"}}, "clean_surface": {"work_function_eV": {"RPBE": 4.72, "r²SCAN+rVV10": 5.06}, "top_layer's_d_band_centre_from_the_Fermi_level_eV": {"RPBE": {"Ni": -1.35}}, "largest_Hirshfeld_moment_of_an_atom_muB": {"RPBE": 0.75, "r²SCAN+rVV10": 0.79}}, "free_atom": {"moment_muB": {"RPBE": 5.0, "r²SCAN+rVV10": 5.0}}, "run_times": ["r²SCAN+rVV10 relaxation of a bulk metal in the DFT code (1 atoms): 9 s on 8 vCPUs (AMD EPYC).", "r²SCAN+rVV10 relaxation of a clean slab (80 atoms): 512 s on 16 vCPUs (AMD EPYC).", "RPBE relaxation of a bulk metal in the DFT code (1 atoms): 8 s on 8 vCPUs (AMD EPYC).", "RPBE relaxation of a clean slab, 2 runs (80 atoms): 27 to 224 s each on 16 vCPUs (AMD EPYC).", "search for sites and paths on the learned potential PET-OMat-S v1.0.0 (81 atoms): 131 s on 8 vCPUs (AMD EPYC).", "RPBE single points that steer the search in the DFT code, 3 runs (81 atoms): 23 to 25 s each on one H100.", "search for sites and paths on the learned potential PET-OMat-S v1.0.0, corrected to the DFT points so far, 2 runs (81 atoms): 140 to 248 s each on 8 vCPUs (AMD EPYC, Intel Xeon).", "RPBE points that settle a minimum, and its search for lower states, in the DFT code, 2 runs (81 atoms): 41 to 44 s each on one H100.", "RPBE points that settle a saddle, and its search for lower states, in the DFT code, 2 runs (81 atoms): 42 to 54 s each on one H100.", "RPBE single point of a clean slab, with the search for lower states, in the DFT code (80 atoms): 217 s on 16 vCPUs (AMD EPYC).", "RPBE states of a free atom in the DFT code (1 atoms): 17 s on 8 vCPUs (AMD EPYC).", "RPBE single points for the adatom's vibrations in the DFT code, 2 runs (81 atoms): 32 to 34 s each on one H100.", "r²SCAN+rVV10 single point of a clean slab, with the search for lower states, in the DFT code (80 atoms): 424 s on 16 vCPUs (AMD EPYC).", "r²SCAN+rVV10 states of a free atom in the DFT code (1 atoms): 89 s on 8 vCPUs (AMD EPYC).", "r²SCAN+rVV10 points that settle a minimum, and its search for lower states, in the DFT code (81 atoms): 70 s on one H100.", "r²SCAN+rVV10 points that settle a saddle, and its search for lower states, in the DFT code, 2 runs (81 atoms): 72 to 79 s each on one H100."]}